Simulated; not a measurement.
{"formula": "CaGe(PO4)2", "space_group": "C2/c", "property": "surface energy and band edges", "of": {"face": "(3 1 1)", "termination": "O, with half a plane of O at 0.15 Å and O at 0.55 Å beneath it as cut"}, "method": {"name": "r²SCAN on a slab, with HSE06 for the band edges that are marked so", "program": "dft", "known_error": "In our tests on ten faces, ionisation energies were on average 0.4 eV off in HSE06 and 0.8 in r²SCAN, and up to 1.1 and 1.7 too low (MgO), and seven faces' affinities 0.3 and 0.4 eV off on average, and up to 0.9 and 1.2; the surface energy is untested."}, "notes": ["The band edges are the crystal's own, and leave out the face's states in the gap.", "The cut isn't flat, but goes round some atoms.", "The cut breaks 9.9 Ca–O (2.45 to 2.60 Å) and 4.0 Ge–O (1.90 to 1.91 Å) bonds per nm², for the two new faces together.", "The slab is bare and stoichiometric. A learned potential (PET-OMat) chose its cut and starting positions, from which r²SCAN relaxed it, with its middle held. A reconstruction may have been missed.", "The remaining notes are on the crystal's structure and ground state.", "The gap in r²SCAN is typically 20 to 30% too narrow, by our tests."], "structure": {"cell": {"a": 15.698, "b": 5.082, "c": 7.781, "beta": 116.88}, "sites": [["Ca", "4e", 0, 0.6701, 0.25], ["Ge", "4c", 0.25, 0.25, 0], ["P", "8f", 0.1423, 0.2364, 0.256], ["O", "8f", 0.0444, 0.2777, 0.0925], ["O", "8f", 0.1432, 0.0296, 0.8577], ["O", "8f", 0.1611, 0.4659, 0.4027], ["O", "8f", 0.2258, 0.2289, 0.2067]], "relaxed_in": "r²SCAN", "starting_structure": "a measured one from the Crystallography Open Database", "slab": {"atoms": 144, "thickness_A": 16.4, "surface_cell": {"a": 9.29, "b": 10.94, "gamma": 83.7}}}, "values": {"surface_energy_J_per_m2": 0.72, "ionisation_energy_eV": 8.63, "electron_affinity_eV": 3.4, "ionisation_energy_hse06_eV": 9.5, "electron_affinity_hse06_eV": 3.06, "gap_at_face_eV": 4.35, "filled_surface_states_above_valence_top_eV": 0.69, "empty_surface_states_below_conduction_bottom_eV": 0.2, "tensile_surface_stress_averaged_over_directions_N_per_m": 1.4, "outer_atoms_move_out_from_slab_middle_A": {"O": 0.0}}, "ground_state": {"method": "r²SCAN", "program": "dft", "energy_above_hull_meV_per_atom": 0, "magnetic_order": "none"}, "run_times": {"this_property": ["The learned potential PET-OMat, first guess at the structure, which DFT may not use (24 atoms): 12 s on 4 vCPUs (AMD EPYC).", "The learned potential PET-OMat, screening and relaxations of candidate slabs, 3 runs (at most 128 atoms): from 2.6 min (1 face) to 15 min (14 faces) on 16 vCPUs, summing to 22 min.", "r²SCAN relaxation in a fixed cell (96 atoms, 4 k-points, cell with vacuum, 6 steps): 38 s on 16 vCPUs (AMD EPYC).", "r²SCAN relaxation in a fixed cell (96 atoms, 4 k-points, cell with vacuum, 7 steps): 5 s on one H100 GPU.", "r²SCAN single point, 5 runs: from 11 s (24 atoms, 54 k-points) to 2.9 min (96 atoms, 6 k-points, cell with vacuum) on 4 vCPUs, summing to 5.6 min.", "r²SCAN relaxation in a fixed cell, 4 runs (cell with vacuum): from 28 s (48 atoms, 12 k-points, 5 steps) to 1.8 min (144 atoms, 4 k-points, 8 steps) on 16 vCPUs (AMD EPYC), summing to 4.7 min.", "r²SCAN single point, 8 runs (cell with vacuum): from 12 s (48 atoms, 6 k-points) to 1.8 min (144 atoms, 6 k-points) on 16 vCPUs (AMD EPYC), summing to 6.4 min.", "r²SCAN single point with band energies, 3 runs (cell with vacuum): from 60 s (72 atoms, 12 k-points, bands at 29 k-points) to 3.2 min (144 atoms, 6 k-points, bands at 17 k-points) on 16 vCPUs (AMD EPYC), summing to 6.7 min.", "r²SCAN single point with band energies, 2 runs (24 atoms, bands at 1 k-point): 12 s (30 k-points) and 13 s (36 k-points) on 4 vCPUs (AMD EPYC).", "HSE06 single point with band energies (24 atoms, 30 k-points, bands at 1 k-point): 17 s on 16 vCPUs (AMD EPYC).", "HSE06 single point, 3 runs (cell with vacuum): from 50 s (48 atoms, 6 k-points) to 2.9 min (96 atoms, 4 k-points) on 16 vCPUs (AMD EPYC), summing to 6.1 min.", "Together these used 13 vCPU-hours and 5 s of an H100.", "These runs were for 3 cuts of its faces together."]}}